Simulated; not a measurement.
{"formula": "In2O3", "space_group": "Ia-3", "property": "point defect", "of": {"defect": "W on In's site", "site": ["In", "24d", 0.2839, 0, 0.25]}, "method": {"name": "DD-RSH-CAM supercell at one k-point, with the atoms relaxed from where r²SCAN left them after a search in PBEsol, and corrected for its size, with r²SCAN's changes of energy in a larger supercell of 160 atoms", "program": "VASP 6.6.1, with our DFT code for the band gap and the permittivities, and pydefect 0.10.1 for the correction", "known_error": "This sort of defect wasn't checked systematically, but donors' levels deeper than 0.1 eV were 0.4 eV from measured ones on average, and anion vacancies' 0.2 eV; those tests had no larger supercell and no relaxation in the hybrid. This method failed a later check on impurities of many sorts, though it would have passed without the cases in Ge. It missed 6 of 24 measured levels, and we allowed at most a fifth. With each missed one put at a band edge, it was off by 19% of the gap on average, and a guess of mid-gap by 28%. That leaves out 82 more, which it hadn't settled or hadn't been run for. Of the 17 in hosts other than Ge it missed 3, and was off by 14%, against that guess's 25%."}, "notes": ["Where W has a partly filled d or f shell, its levels are less sure, since its starting structures and spins are r²SCAN's, and a hybrid too can misplace such a shell.", "Only the nearest neighbours are listed, so longer bonds may be left out. An element's sites are numbered in the order in which the structure lists them.", "In our tests on nine oxides of Zn, Cd or main-group metals, DD-RSH-CAM's gap was always wider than the measured one, by 0.7 eV on average. So this gap may be too wide, and levels may lie nearer one edge or both than is given.", "The remaining notes are on the crystal's structure and ground state.", "The gap of an oxide of Zn, Cd, In or tetravalent Sn in r²SCAN is often half the real one."], "caution": "Some of these results are doubtful; see the notes after them.", "values": {"host_band_gap_eV": 3.7, "stable_charges": null, "transition_levels": [{"charges": "+3/+2", "above_valence_band_eV": 2.85, "below_conduction_band_eV": 0.85}, {"charges": "+2/+1", "above_valence_band_eV": null, "below_conduction_band_eV": null}, {"charges": "+1/0", "above_valence_band_eV": null, "below_conduction_band_eV": null}], "capture_of_a_carrier": {"charge_before": 2, "captures": "hole", "zero_phonon_line_eV": 2.85, "relaxation_energy_eV": 1.07, "mean_phonon_energy_meV": 77, "huang_rhys_factor": 13.9, "classical_barrier_to_nonradiative_capture_eV": 0.74, "emission_peak_if_radiative_eV": 1.78, "emission_width_at_300_K_eV": 0.71}}, "structure": {"cell": {"a": 10.158}, "sites": [["In", "8a", 0, 0, 0], ["In", "24d", 0.2839, 0, 0.25], ["O", "48e", 0.0954, 0.1402, 0.6321]], "relaxed_in": "r²SCAN", "starting_structure": "a measured one from the Crystallography Open Database"}, "ground_state": {"method": "r²SCAN", "program": "our DFT code", "energy_above_hull_meV_per_atom": 0, "magnetic_order": "none"}, "notes_on_the_results": {"notes": ["Charges from +3 to +1 were calculated, in a supercell of 80 atoms whose images lie 10.2 Å apart. There, at one mean-value k-point, away from Γ, VASP relaxed 19 defect structures with PBEsol, and then, with r²SCAN, the best at each charge that the defect held. A relaxation stops, often at its first step in the second functional, once it is predicted to gain under 4 meV more in the first or 8 meV in the second, and that gain is counted. One that runs out of steps may have up to 50 meV left. The size correction (after Kumagai and Oba) uses a static permittivity of 10.5. Each of two sites of In had its own search through the charges. The numbers here are for the site In2, on which the defect costs least in PBEsol at a charge of +3.", "VASP then relaxed the perfect cell and two of the defect's structures in DD-RSH-CAM, on the same lattice. The perfect cell's atoms moved by up to 0.02 Å, which gained 0.05 eV, and the defect's structures were given the same moves beforehand. The valence-band top is the perfect cell's highest level, moved by r²SCAN's step from its k-point to the true top. The gap of 3.70 eV is DD-RSH-CAM's by our DFT code on r²SCAN's structure, plus the 0.01 eV by which relaxing widened it at the cell's k-point. DD-RSH-CAM's share of exact exchange falls from 100% at short range to 23% at long range, which is the inverse of the crystal's electronic permittivity, and is half way between at 0.3 Å.", "With r²SCAN, VASP also relaxed the states that are stable or nearly so in a larger supercell, of 160 atoms whose images lie 14.4 Å apart, and corrected them likewise. That changed their energies by −0.01 eV at +3 and −0.05 eV at +2. DD-RSH-CAM wasn't run in that cell, and its energies at those charges are given the same changes.", "As the Fermi level rises through the gap, the defect's charge seems to go from +3 to +2, then +1, then 0. (+3/+2) lies 2.85 eV above the valence-band top and 0.85 eV below the conduction-band bottom. (+2/+1) isn't settled: at a charge of +1, a further electron may well be held like the one before it, but this method can't show by how much. (+1/0) isn't settled: at a charge of +1, a further electron may well be held like the one before it, but this method can't show by how much. It isn't known whether the defect can turn negative.", "Counting from the valence-band top, the study from r²SCAN's energies, in HSE06's gap of 2.6 eV, has (+3/+2) at 2.01 eV; (+2/+1) not settled; (+1/0) not settled. That puts (+3/+2) 0.59 eV below HSE06's conduction-band bottom. That study's energy at a charge of +2 isn't plain r²SCAN's, whose self-interaction tends to spread a carrier. The trapped electron's energy is taken from its orbital, as calculated in the same structure without that carrier. Not all of that study's levels are settled.", "At a charge of +3, it has 6 O at 1.86 to 2.09 Å, where In had 6 O at 2.14 to 2.21 Å. At a charge of +2, with one unpaired electron and 88% of the atoms' spin on one W, it has 6 O at 1.92 to 2.08 Å, where In had 6 O at 2.14 to 2.21 Å.", "The defect's own relaxation in DD-RSH-CAM gained 0.06 eV at +3 and 0.02 eV at +2. With self-interaction taken out, the study in r²SCAN traps an electron 0.59 eV from the conduction-band bottom, at a charge of +2. Methods can differ by half an eV or more on such a carrier, even on one structure.", "At a charge of +2 the defect can capture a hole from the valence-band top, which frees 2.85 eV. The atoms then move, by 1.9 amu^½ Å in mass-weighted distance, and give 1.07 eV to phonons, so the emission peaks at 1.78 eV. Of that relaxation, 0.36 eV is the correction for the cell's size, mostly for the ions' polarisation beyond it. The motion and its forces are only those within the cell. By the forces that set off that motion, the phonons' mean energy is 77 meV, and so the Huang–Rhys factor is 14. That makes the band 0.68 eV wide at half its height in the cold, and 0.71 eV at 300 K. The two states' parabolas cross 0.74 eV up, which is the classical barrier to capture without light. Any error in DD-RSH-CAM's gap passes into these energies. Stiff modes rule the phonons' mean energy, so the Huang–Rhys factor is a lower bound. This hybrid's light wasn't checked against measurement.", "The levels on the other site are only for information, and are from r²SCAN's energies in the first supercell, counted from HSE06's valence-band top. On In1 it costs 0.37 eV more in mid-gap, and has (+3/+2) at 1.87 eV; (+2/+1) not settled; (+1/0) not settled. So a lower state on another site may have been missed."]}, "run_times": {"this_property": ["Our DFT code, r²SCAN DFPT permittivity and Born charges with their ground state (40 atoms, 3×3×3 k-mesh, 3×3×3 k-mesh for the density and further k-points of its own for the field's response): 66 s on 16 vCPUs (AMD EPYC).", "Our DFT code, RPA@r²SCAN dielectric matrix at one q-point with its ground state (40 atoms, 1 k-point, 2,186 empty bands, 100 eV screening cutoff): 75 s on 16 vCPUs (AMD EPYC).", "Our DFT code, DD-RSH-CAM single point (40 atoms, 3×3×3 k-mesh): 2.2 min on 16 vCPUs (AMD EPYC).", "Our DFT code, DD-RSH-CAM's screened stand-in single point with band energies (40 atoms, 3×3×3 k-mesh, bands at 4 k-points): 3.5 min on 32 vCPUs (AMD EPYC).", "Our DFT code, r²SCAN single point (40 atoms, 3×3×3 k-mesh): 7 s on 4 vCPUs (AMD EPYC).", "Our DFT code, HSE06 single point with band energies (40 atoms, 3×3×3 k-mesh, bands at 4 k-points): 1.7 min on 32 vCPUs (AMD EPYC).", "Our DFT code, r²SCAN single point with band energies (40 atoms, 32 k-points, bands at 4 k-points): 18 s on 4 vCPUs (AMD EPYC).", "Our DFT code, r²SCAN DFPT Γ-point phonons, permittivity and Born charges with their ground state (40 atoms, 3×3×3 k-mesh, 3×3×3 k-mesh for the density and further k-points of its own for the field's response): 2.6 min on 16 vCPUs (AMD EPYC).", "pydefect, finite-size charge corrections, 37 runs: 2 to 4 s each on 4 vCPUs, summing to 87 s.", "Its runs, timed or not, include those on the perfect crystal, and the semilocal search for the defect's structures."]}}